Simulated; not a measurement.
{"formula": "FeCr2Se4", "space_group": "C2/m", "property": "altermagnetism and spin splitting", "method": {"name": "r²SCAN", "program": "dft", "known_error": "Its classing of a given order agreed with a second analysis for all 137 antiferromagnets in our tests, so it is as sure as the calculated order and structure."}, "notes": ["In the calculated order, spins are opposed in all of the Cr–Fe pairs at 3.04 Å and in all of the Cr–Cr pairs at 3.43 Å. The real crystal's pattern can be another.", "The remaining notes are on the crystal's structure and ground state.", "r²SCAN's large moments can open a gap in a chalcogenide or pnictide of Fe, Co or Ni that is really a metal, as FeSe is, though a real gap may also be over twice as wide.", "r²SCAN can choose the wrong magnetic order, or give one to a crystal that really has none."], "caution": "The crystal's structure or ground state is in some doubt; see the notes after the results.", "structure": {"cell": {"a": 13.467, "b": 3.65, "c": 6.291, "beta": 118.43}, "sites": [["Fe", "2a", 0, 0, 0], ["Cr", "4i", 0.2563, 0, 0.2374], ["Se", "4i", 0.1228, 0, 0.7908], ["Se", "4i", 0.3643, 0, 0.7029]], "relaxed_in": "r²SCAN", "starting_structure": "a calculated one from the Materials Project"}, "values": {"is_altermagnet": false, "largest_spin_moment_within_a_sphere_μB": 3.4}, "measured": ["Measured: ordered moment 3.4 μB (monoclinic, for Fe, neutron diffraction)."], "ground_state": {"method": "r²SCAN", "program": "dft", "energy_above_hull_meV_per_atom": 23, "magnetic_order": "antiferromagnetic"}, "notes_on_the_results": {"notes": ["It isn't an altermagnet, since a translation takes one spin's atoms to the other's, which makes the two spins' bands the same at every k-point. None of the orders that were searched is one.", "The remaining notes are on the crystal's structure and ground state.", "Against the structure on which the magnetic orders were first compared, the lowest one's relaxation strains the crystal by up to 2.0% and shifts atoms by up to 0.06 Å."]}}